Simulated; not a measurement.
{"property": "core-level binding energies and their shifts (XPS)", "surface": "Ru(0001), with a quarter layer of O in hcp hollows (2×2)", "species": "What this step leaves on the surface.", "step": "Dissociative adsorption, on Ru(0001), with a quarter layer of O in hcp hollows (2×2): Ti(NMe₂)₄ dissociates at its bond to NMe₂", "equation": "Ti(NMe₂)₄ → Ti(NMe₂)₃* + NMe₂*", "notation": "A star marks what is bound to the surface. NMe₂ is dimethylamido.", "molecules": ["Ti(NMe₂)₄, tetrakis(dimethylamido)titanium (TDMAT)"], "structure_from": "r²SCAN+rVV10 in our DFT code relaxed it, after a search with a learned potential. In that functional the step's energy is -3.49 eV, where a negative one is downhill. That doesn't show that the step occurs, and the product may have lower forms.", "series": ["Core levels after a step on several surfaces: Ti(NMe₂)₄ dissociates at its bond to NMe₂, changing the surface", "Core levels after a step on Ru(0001), with a quarter layer of O in hcp hollows (2×2): M(NMe₂)₄ dissociates at its bond to NMe₂, changing the central atom M", "Core levels after a step on Ru(0001), with a quarter layer of O in hcp hollows (2×2): TiL₄ dissociates at its bond to L, changing the ligand L"], "slab": "The slab was cut from the bulk crystal, with 4 atomic layers. The lowest 2 are held at the bulk's places. Here its cell has 64 Ru, 4 O, Ti, 8 C, 4 N and 24 H in all, on 1.01 nm², which makes 0.99 of the added species per nm².", "definition": "A binding energy is the energy that takes one electron out of that atom's core shell, with the other electrons relaxed and the nuclei held, as in the main line of an X-ray photoelectron spectrum (XPS). It counts from the Fermi level. For a shift from a gas, the clean face's work function is added. A shift is this line less the other, so that a positive one is a higher binding energy. Its initial-state part is the change in the depth of the shell's Kohn–Sham level without a hole, and its final-state part is the rest, which is negative where the hole is better screened. Satellites, multiplets and vibrations are left out.", "method": "Plane-wave PAW DFT in VASP 6.6.1, in r²SCAN, RPBE and PBEsol, all on that one structure, with a cutoff of 450 eV, real-space projectors, Gaussian smearing of 0.15 eV, a shifted 3×3 mesh, and the Coulomb kernel cut off across the vacuum. The PAW files are Ru, O, Ti_sv, C, N_GW and H. Each energy is the difference of two self-consistent total energies, with and without the hole (ΔSCF). The hole is spherical and has no spin, and the rest of the core is frozen. The runs have no spin. The electron goes to the Fermi level. Our own classical correction, for a charge and its mirror image with the calculated dipole, takes out the repulsion of the hole's periodic images. Charges are Bader's, from critic2, and count the hole's own. They're only a rough guide to a shift, since a hole makes its atom's basin swell, and the border between two atoms of one element moves easily. So a species' gain of Bader electrons overstates what the hole draws from the slab, most of all where its atom is bonded to the surface. A bond here is a distance within about 0.4 Å of the sum of two covalent radii.", "scale": "The calculation gives only differences, so each functional is made to match one measured line of each element, which no shift depends on: Ti 2p3/2 at 453.8 eV from the Fermi level in titanium (as given by the X-Ray Data Booklet); N 1s at 405.52 eV in NH3 gas (as given by Jana and Herbert, 2023); C 1s at 290.84 eV in CH4 gas (as given by Wang and Chong, 2025); Ru 3d5/2 at 280 eV from the Fermi level in ruthenium (as given by the X-Ray Data Booklet); O 1s at 539.9 eV in H2O gas (as given by Ozaki et al., 2016).", "known_errors": "Our lab check was on faces of metals, clean and with atoms or small molecules. r²SCAN missed 19 measured shifts of the substrate's own top atoms by 0.07 eV on average, or 20% of their mean size (RPBE by 0.06 eV and PBEsol by 0.06 eV), and by 0.1 at most, and had the right sign in 15 of the 15 of 0.2 eV or more. It missed 34 binding energies by 0.20 eV on average, or 0.05% (RPBE by 0.26 eV and PBEsol by 0.27 eV), and by 0.7 at most. In a change of those from one species or surface to another it missed by 0.29 eV, or 23% of the changes' mean size. That met our own marks. It had no case like this one, with such a species on this sort of substrate, so these values' errors may be larger. A transition metal's own line in a compound is less sure: r²SCAN missed 6 measured shifts of Ti, Cr, Fe and Co between gases by 0.45 eV on average, or 18% (HSE06 by 0.30 eV). The scale of Ti is set in a metallic crystal, and carries over to other materials less well. On such scales r²SCAN's binding energies of gases were off from measurements by -0.1 to +0.1 eV for Sn, -1.2 to -0.3 eV for Ti, -1.1 to -0.3 eV for Cr, +0.3 to +0.4 eV for Fe and +0.2 to +0.9 eV for Co (at most 0.3%), and no other element was tested. A distance between such a line and another element's has that error too, and shifts between like compounds should be surer. On the molecules by which we chose the PAW files, r²SCAN's shifts differed on average from those of all-electron PySCF, whose whole core relaxes, by 0.09 eV for Ti (3%; 3 molecules; 0.10 eV in the final-state part alone), 0.04 eV for N (1%; 8 molecules; 0.02 eV in the final-state part alone), 0.05 eV for C (1%; 10 molecules; 0.03 eV in the final-state part alone), 0.34 eV for Ru (5%; 3 molecules; 0.07 eV in the final-state part alone) and 0.03 eV for O (2%; 8 molecules; 0.05 eV in the final-state part alone). In tests on Al, Cu or Ru, a line moved by 0.02 eV on average and 0.07 at most with the holes twice as far apart, at the same coverage (6 holes, in PBEsol); by 0.01 eV on average and 0.02 at most with a finer k-mesh (6 holes, in PBEsol); by 0.04 eV on average and 0.14 at most with a cutoff of 600 eV and exact projectors (6 holes, in r²SCAN). At the top of a tall species the holes' distance moved one by 0.11 eV. No thicker slab of a metal was tested. No shift of a surface species from a free molecule was checked against measurements, and such a one also has the error of the face's vacuum level. The lines are for this coverage, and include the field of the species in the other cells. In three PBEsol tests outside metals, a quarter of the coverage moved a line by 0.14 to 0.37 eV, or 14 to 27% of the species' change to the vacuum level. A line also depends on its structure: bonds 0.02 Å shorter moved one molecule's Hf 4f by 0.22 eV.", "doubts_on_the_structure": ["Each line's atom is described by its bonds in the structure that was used."], "substrate": {"about": "Its own lines are of a hole in a supercell of 96 atoms of the bulk crystal, at the slab's calculated lattice. The scales' crystals have lattices of their own, so even a pure metal's line can differ a little from the one that sets its scale.", "binding_energy_eV": {"Ru 3d5/2": {"r²SCAN": 279.99, "RPBE": 280.0, "PBEsol": 279.99}}, "clean_face's_work_function_eV": {"r²SCAN": 5.21, "RPBE": 5.02, "PBEsol": 5.3}, "work_function_with_the_species_in_r²SCAN_eV": 3.54}, "lines": [{"line": "Ti 2p3/2", "atom": "Ti1", "which_is": "Ti in C6H18N3Ti, bonded to 3 N, and to 2 O of the surface", "atoms_like_it_with_itself": 1, "bond_lengths_ang": {"N": [1.93, 1.93, 2.11], "surface O": [1.89, 2.09]}, "height_over_the_clean_face's_outermost_heavy_atom_ang": 1.5, "doubt": "So cases with and without spin compare poorly.", "binding_energy_eV": {"RPBE": 455.27, "PBEsol": 455.19}, "shifts": [{"from": "free Ti(NMe2)4's Ti bonded to 4 N", "eV": {"r²SCAN": 0.03, "RPBE": -0.1, "PBEsol": 0.19}, "initial-state_part_in_r²SCAN_eV": 2.55, "final-state_part_in_r²SCAN_eV": -2.52}], "in_r²SCAN": {"bader_charge_without_and_with_the_hole_e": [2.06, 1.73], "species'_gain_of_bader_electrons_with_the_hole": 1.05, "correction_for_the_hole's_images_already_included_eV": 0.0}}, {"line": "N 1s", "atom": "N2", "which_is": "N in C2H6N, bonded to 2 C, and to 2 Ru of the surface", "atoms_like_it_with_itself": 1, "bond_lengths_ang": {"C": [1.46, 1.47], "surface Ru": [2.1, 2.13]}, "height_over_the_clean_face's_outermost_heavy_atom_ang": 0.6, "binding_energy_eV": {"r²SCAN": 398.64, "RPBE": 398.7, "PBEsol": 398.87}, "shifts": [{"from": "free Ti(NMe2)4's N bonded to 2 C and Ti", "eV": {"r²SCAN": 1.01, "RPBE": 0.95, "PBEsol": 1.18}, "initial-state_part_in_r²SCAN_eV": 3.54, "final-state_part_in_r²SCAN_eV": -2.53}], "in_r²SCAN": {"bader_charge_without_and_with_the_hole_e": [-1.08, -1.12], "species'_gain_of_bader_electrons_with_the_hole": 0.72, "correction_for_the_hole's_images_already_included_eV": 0.0}}, {"line": "C 1s", "atom": "C3", "which_is": "C in C2H6N, bonded to 3 H and N", "atoms_like_it_with_itself": 1, "bond_lengths_ang": {"H": [1.1, 1.1, 1.1], "N": [1.47]}, "height_over_the_clean_face's_outermost_heavy_atom_ang": 1.6, "binding_energy_eV": {"r²SCAN": 285.29, "RPBE": 285.27, "PBEsol": 285.23}, "shifts": [{"from": "free Ti(NMe2)4's C bonded to 3 H and N (the mean of 8 such atoms, at 290.83 eV in r²SCAN, which lie from 290.77 to 290.88)", "eV": {"r²SCAN": -0.33, "RPBE": -0.46, "PBEsol": -0.27}, "initial-state_part_in_r²SCAN_eV": 2.0, "final-state_part_in_r²SCAN_eV": -2.33}], "in_r²SCAN": {"bader_charge_without_and_with_the_hole_e": [0.38, -0.77], "species'_gain_of_bader_electrons_with_the_hole": 0.6, "correction_for_the_hole's_images_already_included_eV": -0.02}}, {"line": "C 1s", "atom": "C4", "which_is": "C in C2H6N, bonded to 3 H and N", "atoms_like_it_with_itself": 1, "bond_lengths_ang": {"H": [1.1, 1.1, 1.12], "N": [1.46]}, "height_over_the_clean_face's_outermost_heavy_atom_ang": 1.3, "binding_energy_eV": {"r²SCAN": 285.51, "RPBE": 285.47, "PBEsol": 285.44}, "shifts": [{"from": "free Ti(NMe2)4's C bonded to 3 H and N (the mean of 8 such atoms, at 290.83 eV in r²SCAN, which lie from 290.77 to 290.88)", "eV": {"r²SCAN": -0.1, "RPBE": -0.26, "PBEsol": -0.06}, "initial-state_part_in_r²SCAN_eV": 2.39, "final-state_part_in_r²SCAN_eV": -2.49}], "in_r²SCAN": {"bader_charge_without_and_with_the_hole_e": [0.42, -0.74], "species'_gain_of_bader_electrons_with_the_hole": 0.6, "correction_for_the_hole's_images_already_included_eV": -0.01}}, {"line": "N 1s", "atom": "N5", "which_is": "N in C6H18N3Ti, bonded to 2 C and Ti, and to Ru of the surface", "atoms_like_it_with_itself": 1, "bond_lengths_ang": {"C": [1.46, 1.47], "Ti": [2.11], "surface Ru": [2.21]}, "height_over_the_clean_face's_outermost_heavy_atom_ang": 1.3, "binding_energy_eV": {"r²SCAN": 398.13, "RPBE": 398.18, "PBEsol": 398.33}, "shifts": [{"from": "free Ti(NMe2)4's N bonded to 2 C and Ti", "eV": {"r²SCAN": 0.51, "RPBE": 0.43, "PBEsol": 0.63}, "initial-state_part_in_r²SCAN_eV": 2.77, "final-state_part_in_r²SCAN_eV": -2.26}], "in_r²SCAN": {"bader_charge_without_and_with_the_hole_e": [-1.17, -1.17], "species'_gain_of_bader_electrons_with_the_hole": 0.66, "correction_for_the_hole's_images_already_included_eV": -0.02}}, {"line": "N 1s", "atom": "N6", "which_is": "N in C6H18N3Ti, bonded to 2 C and Ti", "atoms_like_it_with_itself": 2, "bond_lengths_ang": {"C": [1.44, 1.45], "Ti": [1.93]}, "height_over_the_clean_face's_outermost_heavy_atom_ang": 3.0, "doubt": "With a hole in every cell the work function is under 2 eV, so the species probably draws too many electrons. In one such test, putting the holes twice as far apart cut those by 30%, and the line by 0.11 eV.", "binding_energy_eV": {"r²SCAN": 397.71, "RPBE": 397.73, "PBEsol": 397.87}, "shifts": [{"from": "free Ti(NMe2)4's N bonded to 2 C and Ti", "eV": {"r²SCAN": 0.09, "RPBE": -0.02, "PBEsol": 0.17}, "initial-state_part_in_r²SCAN_eV": 1.76, "final-state_part_in_r²SCAN_eV": -1.67}], "in_r²SCAN": {"bader_charge_without_and_with_the_hole_e": [-1.24, -1.18], "species'_gain_of_bader_electrons_with_the_hole": 0.67, "range_of_the_like_atoms'_initial-state_shifts_from_this_one_eV": [0.0, 0.21], "correction_for_the_hole's_images_already_included_eV": -0.11}}, {"line": "C 1s", "atom": "C7", "which_is": "C in C6H18N3Ti, bonded to 3 H and N", "atoms_like_it_with_itself": 6, "bond_lengths_ang": {"H": [1.09, 1.1, 1.1], "N": [1.44]}, "height_over_the_clean_face's_outermost_heavy_atom_ang": 4.4, "doubt": "With a hole in every cell the work function is under 2 eV, so the species probably draws too many electrons. In one such test, putting the holes twice as far apart cut those by 30%, and the line by 0.11 eV. The hole draws much of an electron from the slab, although it lies over 4 Å above the surface. That state may be weak in a spectrum, whose main line would then lie higher.", "binding_energy_eV": {"r²SCAN": 286.02, "RPBE": 286.01, "PBEsol": 285.96}, "shifts": [{"from": "free Ti(NMe2)4's C bonded to 3 H and N (the mean of 8 such atoms, at 290.83 eV in r²SCAN, which lie from 290.77 to 290.88)", "eV": {"r²SCAN": 0.4, "RPBE": 0.28, "PBEsol": 0.46}, "initial-state_part_in_r²SCAN_eV": 1.65, "final-state_part_in_r²SCAN_eV": -1.25}], "in_r²SCAN": {"bader_charge_without_and_with_the_hole_e": [0.42, -0.75], "species'_gain_of_bader_electrons_with_the_hole": 0.68, "range_of_the_like_atoms'_initial-state_shifts_from_this_one_eV": [-0.1, 0.16], "correction_for_the_hole's_images_already_included_eV": -0.2}}, {"line": "Ru 3d5/2", "atom": "Ru8", "which_is": "surface Ru bonded to 9 Ru, and to N of the species", "atoms_like_it_with_itself": 1, "bond_lengths_ang": {"Ru": "2.58 to 2.77", "species N": [2.1]}, "height_over_the_clean_face's_outermost_heavy_atom_ang": -1.1, "binding_energy_eV": {"r²SCAN": 280.01, "RPBE": 279.99, "PBEsol": 280.0}, "shifts": [{"from": "the substrate's own line", "eV": {"r²SCAN": 0.01, "RPBE": 0.0, "PBEsol": 0.01}, "initial-state_part_in_r²SCAN_eV": 0.01, "final-state_part_in_r²SCAN_eV": 0.0}], "in_r²SCAN": {"bader_charge_without_and_with_the_hole_e": [0.15, -0.16], "correction_for_the_hole's_images_already_included_eV": 0.0}}, {"line": "O 1s", "atom": "O9", "which_is": "surface O bonded to 3 Ru, and to Ti of the species", "atoms_like_it_with_itself": 2, "bond_lengths_ang": {"Ru": [2.06, 2.14, 2.21], "species Ti": [1.89]}, "height_over_the_clean_face's_outermost_heavy_atom_ang": 0.3, "binding_energy_eV": {"r²SCAN": 530.59, "RPBE": 530.62, "PBEsol": 530.86}, "in_r²SCAN": {"bader_charge_without_and_with_the_hole_e": [-1.05, -0.74], "range_of_the_like_atoms'_initial-state_shifts_from_this_one_eV": [0.0, 0.11], "correction_for_the_hole's_images_already_included_eV": 0.0}}, {"line": "Ru 3d5/2", "atom": "Ru10", "which_is": "surface Ru bonded to H and 9 Ru", "atoms_like_it_with_itself": 1, "bond_lengths_ang": {"H": [2.02], "Ru": "2.53 to 2.72"}, "height_over_the_clean_face's_outermost_heavy_atom_ang": -1.3, "binding_energy_eV": {"r²SCAN": 279.63, "RPBE": 279.64, "PBEsol": 279.67}, "shifts": [{"from": "the substrate's own line", "eV": {"r²SCAN": -0.36, "RPBE": -0.35, "PBEsol": -0.32}, "initial-state_part_in_r²SCAN_eV": -0.34, "final-state_part_in_r²SCAN_eV": -0.02}], "in_r²SCAN": {"bader_charge_without_and_with_the_hole_e": [0.02, -0.26], "correction_for_the_hole's_images_already_included_eV": 0.0}}, {"line": "Ru 3d5/2", "atom": "Ru11", "which_is": "surface Ru bonded to O and 9 Ru, and to N of the species", "atoms_like_it_with_itself": 2, "bond_lengths_ang": {"O": [2.09], "Ru": "2.52 to 2.98", "species N": [2.21]}, "height_over_the_clean_face's_outermost_heavy_atom_ang": -0.9, "binding_energy_eV": {"r²SCAN": 280.17, "RPBE": 280.15, "PBEsol": 280.17}, "shifts": [{"from": "the substrate's own line", "eV": {"r²SCAN": 0.17, "RPBE": 0.16, "PBEsol": 0.17}, "initial-state_part_in_r²SCAN_eV": 0.16, "final-state_part_in_r²SCAN_eV": 0.01}], "in_r²SCAN": {"bader_charge_without_and_with_the_hole_e": [0.29, -0.01], "correction_for_the_hole's_images_already_included_eV": 0.0}}], "agreement_of_the_functionals": {"shifts_whose_sign_they_agree_on": 6, "shifts_whose_sign_they_disagree_on": 1, "other_shifts_within_0.1_eV_of_zero_in_one_or_more": 3, "their_mean_span": "0.16 eV, or 51% of the shifts' mean size"}, "clean_face's_top_atoms'_binding_energies_in_r²SCAN_eV": ["O bonded to 3 Ru, 0.0 Å deep: 530.12", "Ru bonded to O and 9 Ru, 1.1 Å deep: 280.10", "Ru bonded to 9 Ru, 1.2 Å deep: 279.49", "Ru bonded to 12 Ru, 3.2 Å deep: 280.20"], "structure": {"about": "In Å, with z along the outward normal. The atoms with lines are numbered, and the rest of the species and the slab's nearest atoms follow.", "cell_ang": [[10.788, 0.0, 0.0], [-5.394, 9.343, 0.0], [0.0, 0.0, 23.0]], "atoms": ["Ti1 0.00 0.00 0.00", "N2 0.92 4.41 -0.94", "C3 1.85 3.83 0.03", "C4 -0.13 5.08 -0.17", "N5 0.57 -2.02 -0.25", "N6 1.19 0.36 1.47", "C7 0.90 0.16 2.87", "Ru8 1.64 5.37 -2.66", "O9 0.47 1.41 -1.18", "Ru10 -1.02 5.36 -2.80", "Ru11 0.41 -1.74 -2.44", "H 0.28 5.93 0.38", "H -0.96 5.51 -0.79", "H -0.62 4.38 0.52", "H 1.34 3.10 0.67", "H 2.28 4.63 0.65", "H 2.69 3.32 -0.47", "C -2.99 0.03 0.52", "N -1.67 0.50 0.84", "C -1.72 1.85 1.38", "H -3.42 0.60 -0.35", "H -3.00 -1.02 0.25", "H -3.68 0.20 1.35", "H -0.71 2.21 1.62", "H -2.32 1.88 2.30", "H -2.17 2.54 0.65", "C -0.45 -2.96 0.24", "C 1.85 -2.42 0.32", "H -1.44 -2.69 -0.12", "H -0.46 -2.95 1.34", "H -0.22 -3.99 -0.08", "H 2.65 -1.77 -0.02", "H 1.80 -2.36 1.42", "H 2.09 -3.45 0.05", "C 2.59 0.66 1.25", "H 2.81 0.80 0.19", "H 2.89 1.58 1.78", "H 3.24 -0.15 1.62", "H -0.16 -0.03 3.02", "H 1.47 -0.68 3.29", "H 1.17 1.05 3.46", "Ru 1.65 0.73 -2.73", "O -1.20 -0.81 -1.50", "Ru 0.31 3.09 -2.50", "Ru -1.05 0.84 -2.68", "Ru 3.09 3.01 -2.74", "Ru -3.72 0.69 -2.75", "O -1.02 8.48 -1.51", "Ru 1.68 -3.91 -2.68", "Ru -1.02 3.77 -4.77", "Ru -2.41 6.17 -4.76", "Ru 0.34 6.17 -4.79", "Ru 2.95 -1.68 -2.68", "Ru 2.88 7.63 -2.69", "Ru 1.64 3.81 -4.77", "Ru 0.38 7.68 -2.68", "O -3.75 3.81 -1.49", "Ru 3.01 6.16 -4.78", "Ru 4.33 5.35 -2.75", "Ru 0.33 -3.18 -4.75", "Ru -2.36 3.00 -2.67", "Ru 1.66 -0.88 -4.74", "Ru -1.04 -0.85 -4.78", "Ru 4.36 0.78 -2.66", "Ru 5.63 2.98 -2.66"]}, "run_times": ["the ground state of a slab in VASP, in PBEsol and then RPBE and then r²SCAN (105 atoms): 2,115 s on 16 vCPUs (AMD EPYC).", "a core hole of a slab in VASP, in PBEsol and then RPBE and then r²SCAN, 11 runs (105 atoms): 1,608 to 3,003 s each on 16 vCPUs (AMD EPYC, Intel Xeon)."]}